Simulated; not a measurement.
{"formula": "Nb3Co5", "space_group": "Cmmm", "property": "magnetic ordering temperature, exchange couplings and magnons", "method": {"name": "r²SCAN linear response, with a classical Monte Carlo", "program": "The DFT code and UppASD 6.0.2"}, "notes": ["The spins are turned slightly, with all the electrons free to relax, and the energy is mapped on E = −Σ J e·e over pairs of unit vectors, so a positive J favours parallel spins.", "The model leaves out anisotropy, which can hold a collinear order against a small gain.", "The Curie–Weiss temperature is much rougher than an ordering temperature, and can have the wrong sign where couplings compete.", "A coupling's neighbours are the number of such pairs that an atom of its first site has, on average.", "An element's sites are numbered as they come in the structure.", "The remaining notes are on the crystal's structure and ground state.", "r²SCAN puts the magnetic metals Cr, Fe and Co too low in energy beside many of their compounds, so one that has been made can seem unstable, most of all where that element is among its competing phases.", "r²SCAN can give a metal moments that are too large, or that the real one lacks, and can choose the wrong order."], "caution": "Some of these results are doubtful; see the notes after them.", "values": {"curie_temperature_K": null, "mean_field_temperature_K": null, "curie_weiss_temperature_K": 236, "model_keeps_the_order": false, "magnon_bandwidth_meV": null, "mean_spins_with_what_they_induce_μB": {"Co1": 1.58, "Co2": 1.6, "Co3": 0.61}, "chief_couplings": [{"pair": "Co1–Co2", "distance_Å": 2.55, "neighbours": 2, "spins": "parallel", "J_meV": 27.0}, {"pair": "Co1–Co2", "distance_Å": 2.55, "neighbours": 2, "spins": "parallel", "J_meV": 11.0}, {"pair": "Co3–Co3", "distance_Å": 2.66, "neighbours": 1, "spins": "opposed", "J_meV": -5.8}, {"pair": "Co3–Co3", "distance_Å": 3.73, "neighbours": 1, "spins": "opposed", "J_meV": -20.0}, {"pair": "Co3–Co3", "distance_Å": 4.25, "neighbours": 1, "spins": "parallel", "J_meV": -7.1}, {"pair": "Co3–Co3", "distance_Å": 4.25, "neighbours": 1, "spins": "parallel", "J_meV": -3.7}, {"pair": "Co1–Co3", "distance_Å": 2.83, "neighbours": 2, "spins": "parallel", "J_meV": -5.0}, {"pair": "Co1–Co3", "distance_Å": 2.83, "neighbours": 2, "spins": "opposed", "J_meV": -2.1}, {"pair": "Co2–Co3", "distance_Å": 2.93, "neighbours": 2, "spins": "parallel", "J_meV": 12.2}, {"pair": "Co2–Co3", "distance_Å": 2.93, "neighbours": 2, "spins": "opposed", "J_meV": 5.4}, {"pair": "Co2–Co3", "distance_Å": 4.13, "neighbours": 2, "spins": "opposed", "J_meV": -5.3}, {"pair": "Co2–Co3", "distance_Å": 4.13, "neighbours": 2, "spins": "parallel", "J_meV": 0.2}, {"pair": "Co2–Co2", "distance_Å": 3.2, "neighbours": 2, "spins": "parallel", "J_meV": 1.1}, {"pair": "Co2–Co2", "distance_Å": 3.99, "neighbours": 2, "spins": "parallel", "J_meV": -9.8}]}, "structure": {"cell": {"a": 6.392, "b": 7.974, "c": 4.251}, "sites": [["Nb", "2a", 0, 0, 0], ["Nb", "4j", 0, 0.2905, 0.5], ["Co", "2b", 0.5, 0, 0], ["Co", "4e", 0.25, 0.25, 0], ["Co", "4h", 0.2084, 0, 0.5]], "relaxed_in": "r²SCAN", "starting_structure": "a guess, made by putting other elements into a known structure and scaling its cell"}, "ground_state": {"method": "r²SCAN", "program": "dft", "energy_above_hull_meV_per_atom": 65, "magnetic_order": "ferrimagnetic", "kind_of_order_is_decided_in_this_method": false}, "notes_on_the_results": {"notes": ["In this calculation it is a metal.", "All of one atom's couplings add up to: Co1 +113, Co2 +66.5, Co3 +54.7 meV. In such a sum each counts as positive where it favours this order. The model fades them out between 12 and 24 Å, and each sum is of the faded ones, though the chief couplings are given whole. Couplings that aren't listed change these sums markedly. Pairs that the crystal's symmetry relates have different couplings in this order, which no Heisenberg model on a rigid lattice would give. One cause may be that the order strains the cell, so that the pairs' lengths differ from those listed by up to 0.06 Å. The couplings are therefore averaged for all but the magnons, and then add up to: Co1 +114, Co2 +45.6, Co3 +34.7 meV. In the model, parallel spins lie 18 meV per spin above this order, with the structure held.", "Cooled in UppASD, the model ends in a spiral or canted state, 3.5 meV per spin below this order. That gain is 11.4% of the cooled state's energy. In that state the Co2–Co3 pairs at 2.93 Å that are opposed in this order have a mean cosine of +0.49, and the Co2–Co3 pairs at 2.93 Å that are parallel in this order have a mean cosine of +0.49.", "In a classical Monte Carlo (UppASD) the cooled state orders at 196 K, against 298 K in mean field. Since that state isn't the collinear order that was calculated, neither of its temperatures is given as a value. Couplings from small turns may not hold so far from the calculated order, so they suggest only that turning some spins would lower it. Pairs with the small moments of Co3 carry 61% of the couplings. Such moments change their size as they turn, which the model leaves out, so the temperatures are rough. In a ferrimagnet the Curie–Weiss temperature describes only the susceptibility far above the transition, and says little about the transition itself.", "The response is on a k-mesh of 1,000 points, with a smearing of 0.1 eV.", "A metal's distant couplings converge slowly. In our test on 142 metals of up to 16 atoms, by the force theorem, a k-mesh 1.5 times as fine, with the couplings faded out by 36 Å, changed the mean-field temperature by a median 1%. It changed those stiffnesses and magnon speeds that we would give as values by a median 3%, and one in ten by over 14%, and it reversed the order's stability against small turns in 9 of the metals.", "The remaining notes are on the crystal's structure and ground state.", "The crystal's relaxation moved far from the starting structure.", "The magnetic order is undecided, since the lowest states are too close to rank with confidence.", "In its magnetic order, a distortion shifts atoms by up to 0.04 Å, which is averaged out in the structure that is given."]}, "run_times": {"this_property": ["r²SCAN single point (8 atoms, 160 k-points, spin-polarised, light settings): 18 s on 4 vCPUs (Intel Xeon).", "r²SCAN single point with exchange couplings (8 atoms, 1,000 k-points, spin-polarised): 31 min on 16 vCPUs (Intel Xeon).", "UppASD, classical Heisenberg Monte Carlo temperature scan with the model's ground state and spin waves (5 spins and 6,697 couplings per cell, supercells of some thousands of spins): 14 min on 4 vCPUs (Intel Xeon).", "Together these used 9.1 vCPU-hours."]}}